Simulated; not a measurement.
{"formula": "YZr2In", "space_group": "P4/mmm", "property": "relaxed structure and formation energy", "method": {"name": "r²SCAN", "program": "dft", "known_error": "On alloys and other crystals with few anions or none in our tests, it missed measured formation enthalpies by 0.05 eV per atom and volumes by 1.5% on average. Its competing phases and elements may have used any of our builds. Put on one zero, their energies agreed within 0.13 meV per atom in nine of ten, but about one magnetic run in fifty ended in another state."}, "notes": ["A learned potential took the relaxation's first steps, and DFT finished it. No distortion of lower symmetry was looked for, except any that an order of spins or orbitals brings, so the crystal may be unstable against one.", "The hull is built from a list of measured and predicted phases of these elements, in the same method. Most of those were relaxed by a learned potential and then loosely by DFT, which in a few left the potential's cell as it was.", "In our tests the cohesive energies of 22 transition metals missed by 0.4 eV per atom on average, and a compound carries its elements' errors in proportion.", "The states at the Fermi level are averaged over about 0.1 eV.", "The formation energy is relative to hcp Y (ferromagnetic in r²SCAN, unlike the real metal; the moments lower that metal by about 40 meV per Y atom), ω-Zr (lower in r²SCAN than its usual form) and tetragonal In.", "Our list of phases has no other structure of this formula, so none was compared."], "caution": "Some of these results are doubtful; see the notes after them.", "values": {"formation_energy_eV_per_atom": -0.219, "energy_above_hull_meV_per_atom": 127, "cohesive_energy_eV_per_atom": 4.69, "band_gap_eV": 0.0, "states_at_fermi_level_per_eV_per_atom": 0.88, "unenhanced_sommerfeld_coefficient_mJ_per_K2_per_mol_of_atoms": 2.08, "density_g_per_cm3": 6.62, "volume_Å3_per_atom": 24.2, "magnetic_order": "antiferromagnetic", "kind_of_order_is_decided_in_this_method": true, "net_moment_μB_per_formula_unit": 0.0, "dimensions_of_bonding": 3, "is_polar": false, "nearest_neighbours_Å": {"Y–In": 3.23, "Zr–Zr": 3.23}, "neighbours": {"Y": "4 In at 3.23 Å and 8 Zr at 3.25 Å [cuboctahedron]", "Zr": "4 Zr at 3.23 Å, 4 Y at 3.25 Å and 4 In at 3.25 Å [cuboctahedron]", "In": "4 Y at 3.23 Å and 8 Zr at 3.25 Å [cuboctahedron]"}, "lowest_mixture_of_other_formulas": [{"formula": "Y3In2", "space_group": "I4/mcm", "share_of_atoms": 0.417, "formation_energy_eV_per_atom": -0.592, "structure_is_by_analogy": true}, {"formula": "Zr3In", "space_group": "Pm-3m", "share_of_atoms": 0.333, "formation_energy_eV_per_atom": -0.298, "structure_is_from": "the Materials Project"}, {"formula": "Zr", "share_of_atoms": 0.25}], "energy_above_that_mixture_meV_per_atom": 127}, "structure": {"cell": {"a": 4.571, "c": 4.634}, "sites": [["Y", "1a", 0, 0, 0], ["Zr", "2e", 0, 0.5, 0.5], ["In", "1c", 0.5, 0.5, 0]], "relaxed_in": "r²SCAN", "before_relaxation": {"source": "a calculated one from the Open Quantum Materials Database", "space_group": "P4/mmm", "cell": {"a": 4.576, "c": 4.588}, "sites": [["Y", "1a", 0, 0, 0], ["Zr", "2e", 0, 0.5, 0.5], ["In", "1c", 0.5, 0.5, 0]]}}, "notes_on_the_results": {"notes": ["DFT often gives a metal weak moments that the real one lacks, so this one's may not be real."]}, "run_times": {"relaxation_and_ground_state": ["The learned potential PET-MAD, first guess at the structure, which DFT may not use (4 atoms): 15 s on 4 vCPUs (AMD EPYC).", "r²SCAN single point, 12 runs: from 5 s (4 atoms, 392 k-points, light settings) to 27 s (8 atoms, 160 k-points, spin-polarised, light settings) on 4 vCPUs (Intel Xeon), summing to 2.8 min.", "r²SCAN single point (8 atoms, 1,152 k-points, spin-polarised): 22 s on 16 vCPUs (AMD EPYC).", "r²SCAN relaxation, 2 runs (4 atoms, 392 k-points, 5 steps): 12 to 14 s each on 4 vCPUs (Intel Xeon).", "r²SCAN relaxation, 3 runs (4 steps): from 12 s (4 atoms, 2,178 k-points) to 35 s (8 atoms, 1,152 k-points, spin-polarised) on 16 vCPUs, summing to 61 s.", "r²SCAN single point with band energies (8 atoms, 1,152 k-points, bands at 121 k-points, spin-polarised): 33 s on 16 vCPUs (Intel Xeon).", "Together these used 45 vCPU-minutes."]}}